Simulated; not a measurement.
{"material": "amorphous CaO on GaAs", "family": "amorphous insulators on silicon, germanium and other cubic channels", "design": {"channel": "GaAs", "host": "Ca", "guest": null, "share": 0.1, "nitrogen": 0}, "what": "one periodic stack of amorphous CaO and GaAs(001), with two interfaces", "formula": "Ca71Ga48As40O83", "method": "A stack is periodic, with two abrupt interfaces on GaAs(001), and has no native oxide, interlayer, hydrogen or fixed charge. Both of the channel's faces end in Ga. The insulator has just enough extra anions to take the electrons of the faces' cut bonds. The insulator was melted and quenched between the faces by the learned potential PET-MAD, with every mass set to 25 u, under restraints that keep the channel whole, its back bonds free of anions, the anions apart and the film unpolarised. Then r²SCAN relaxed it for up to about eight steps at one k-point, with the channel's inner planes held, and lined up the two sides by the potentials at their atoms. The insulator's edges are medians over 6 cells of the glass alone, which PET-MAD quenched and r²SCAN relaxed. They are from PBE0 with 1/ε∞ of exact exchange, in one snapshot of PET-MAD's zero-point and 300 K vibrations. The channel's edges are HSE06's at r²SCAN's lattice, with the valence edge raised as spin–orbit coupling raises r²SCAN's. The code is our DFT code, but for the channel's lattice and spin–orbit shift and the glass's ε∞, which are VASP's.", "check_against_measurements": {"summary": "This method failed its check, against internal photoemission from one group on 12 channels and photoemission from seven groups on silicon. Between channels, a change in the insulator's conduction edge over the channel's valence edge was 0.68 eV off (root mean square), where 0.5 was allowed and predicting no change gives 0.70. A change of insulator was 0.69 eV off for electrons, against 0.64, and 0.87 for holes, against 0.92. Without silica, both were about twice as far off as predicting no change. Against internal photoemission, the conduction edges of insulators other than silica lay 0.5 eV too low on silicon, on average, and 0.5 eV too high on germanium. Barriers for holes were 0.7 eV too high on average, and Al₂O₃'s and HfO₂'s on silicon 0.9 to 2.3 eV too high. Nine of the alloy channels weren't compared, SiGe among them. The channel's gap, which the barrier for electrons subtracts, is unchecked, as are the density, the permittivity and the bonds.", "properties": {}}, "caveats": ["The potential feels no long-range field, and it sets where the ions near the interface end up, and so the interface's dipole. Melting eight pairs again in r²SCAN moved their mean barriers by up to 0.7 eV, and the standard errors leave that out.", "A stack has a gap if r²SCAN gives it over 0.3 eV at its one k-point. The others are averaged in, and the mean is unsound if they are the majority.", "By our own rule, a cell is partly crystallised if its cations' strongest Bragg peak is over half a perfect crystal's. Glassy ones have 0.15 to 0.4 of it, and some lie between.", "The hybrid's gaps of these glasses can miss those of real films by about 2 eV either way. Silica's is 9.9 eV against a measured 8.9 (Afanas'ev and Stesmans, 2000)."], "this_stack": {"electron_barrier_ev": 1.473, "hole_barrier_ev": 2.063, "r2scan_gap_at_one_k_point_ev": 1.884}, "mean_of_all_stacks": {"electron_barrier_ev": 1.295, "hole_barrier_ev": 2.241, "percent_with_a_gap": 100.0}, "partly_crystallised": false, "strongest_bragg_peak_of_the_cations": 0.311, "mean_atom_of_the_channel_faces": {"bonds_to_insulator_anions": 2.0, "bonds_to_insulator_cations": 0.0, "bonds_along_the_face": 0.0, "share_with_under_four_bonds": 0.0}, "largest_force_left_ev_angstrom": 0.238, "quench_ps": 13.8, "structure_from_learned_potential": {"lattice_angstrom": [[11.336, 0.0, 0.0], [0.0, 11.336, 0.0], [0.0, 0.0, 42.015]], "sites_fractional": [["Ga", 0.0003, 0.9908, 0.3345], ["Ga", 0.2798, 0.2869, 0.3388], ["Ga", 0.0036, 0.4925, 0.3336], ["Ga", 0.2728, 0.7947, 0.3338], ["Ga", 0.5005, 0.9921, 0.3366], ["Ga", 0.7869, 0.2801, 0.3393], ["Ga", 0.4806, 0.5146, 0.3375], ["Ga", 0.7776, 0.7488, 0.3389], ["As", 0.1352, 0.3741, 0.3021], ["As", 0.3847, 0.136, 0.3057], ["As", 0.1291, 0.8849, 0.2999], ["As", 0.3676, 0.636, 0.3011], ["As", 0.6282, 0.3857, 0.3089], ["As", 0.8749, 0.1292, 0.3036], ["As", 0.6319, 0.8658, 0.3056], ["As", 0.8842, 0.6252, 0.3017], ["Ga", 0.0029, 0.2509, 0.2694], ["Ga", 0.2593, 0.0127, 0.2694], ["Ga", 0.0038, 0.7526, 0.2684], ["Ga", 0.2512, 0.5045, 0.2683], ["Ga", 0.5074, 0.2573, 0.2712], ["Ga", 0.7485, 0.9986, 0.2704], ["Ga", 0.5034, 0.7519, 0.2694], ["Ga", 0.7501, 0.5009, 0.2704], ["As", 0.125, 0.125, 0.2361], ["As", 0.375, 0.375, 0.2361], ["As", 0.125, 0.625, 0.2361], ["As", 0.375, 0.875, 0.2361], ["As", 0.625, 0.125, 0.2361], ["As", 0.875, 0.375, 0.2361], ["As", 0.625, 0.625, 0.2361], ["As", 0.875, 0.875, 0.2361], ["Ga", 0.0, 0.0, 0.2024], ["Ga", 0.25, 0.25, 0.2024], ["Ga", 0.0, 0.5, 0.2024], ["Ga", 0.25, 0.75, 0.2024], ["Ga", 0.5, 0.0, 0.2024], ["Ga", 0.75, 0.25, 0.2024], ["Ga", 0.5, 0.5, 0.2024], ["Ga", 0.75, 0.75, 0.2024], ["As", 0.125, 0.375, 0.1686], ["As", 0.375, 0.125, 0.1686], ["As", 0.125, 0.875, 0.1686], ["As", 0.375, 0.625, 0.1686], ["As", 0.625, 0.375, 0.1686], ["As", 0.875, 0.125, 0.1686], ["As", 0.625, 0.875, 0.1686], ["As", 0.875, 0.625, 0.1686], ["Ga", 0.0, 0.25, 0.1349], ["Ga", 0.25, 0.0, 0.1349], ["Ga", 0.0, 0.75, 0.1349], ["Ga", 0.25, 0.5, 0.1349], ["Ga", 0.5, 0.25, 0.1349], ["Ga", 0.75, 0.0, 0.1349], ["Ga", 0.5, 0.75, 0.1349], ["Ga", 0.75, 0.5, 0.1349], ["As", 0.125, 0.125, 0.1012], ["As", 0.375, 0.375, 0.1012], ["As", 0.125, 0.625, 0.1012], ["As", 0.375, 0.875, 0.1012], ["As", 0.625, 0.125, 0.1012], ["As", 0.875, 0.375, 0.1012], ["As", 0.625, 0.625, 0.1012], ["As", 0.875, 0.875, 0.1012], ["Ga", 0.0043, 0.9952, 0.0672], ["Ga", 0.2433, 0.2586, 0.067], ["Ga", 0.9977, 0.5004, 0.0649], ["Ga", 0.2546, 0.7487, 0.0671], ["Ga", 0.5001, 0.9989, 0.0676], ["Ga", 0.7533, 0.2482, 0.0672], ["Ga", 0.4989, 0.4983, 0.0677], ["Ga", 0.7531, 0.7473, 0.0659], ["As", 0.1156, 0.3729, 0.0291], ["As", 0.3764, 0.1349, 0.0361], ["As", 0.1366, 0.8769, 0.0324], ["As", 0.3722, 0.6174, 0.0331], ["As", 0.6302, 0.3793, 0.0341], ["As", 0.8785, 0.1174, 0.0336], ["As", 0.6209, 0.8699, 0.0333], ["As", 0.8821, 0.632, 0.0287], ["Ga", 0.0032, 0.2212, 0.9953], ["Ga", 0.2392, 0.0294, 0.0011], ["Ga", 0.0381, 0.7456, 0.9952], ["Ga", 0.2316, 0.5168, 0.9965], ["Ga", 0.5274, 0.2294, 0.0027], ["Ga", 0.7445, 0.0022, 0.0007], ["Ga", 0.5098, 0.7259, 0.9994], ["Ga", 0.7348, 0.5167, 0.9978], ["O", 0.9936, 0.7275, 0.763], ["Ca", 0.9905, 0.184, 0.6245], ["O", 0.1393, 0.5793, 0.4743], ["Ca", 0.9319, 0.7426, 0.8125], ["Ca", 0.7047, 0.3299, 0.5572], ["O", 0.5973, 0.0558, 0.6064], ["O", 0.4495, 0.2807, 0.6211], ["Ca", 0.7124, 0.5467, 0.9039], ["Ca", 0.0132, 0.7438, 0.3759], ["O", 0.9262, 0.6921, 0.512], ["O", 0.0402, 0.9044, 0.8217], ["O", 0.7658, 0.0036, 0.5326], ["O", 0.1779, 0.1821, 0.587], ["O", 0.9708, 0.326, 0.4301], ["O", 0.4451, 0.7858, 0.9636], ["Ca", 0.3053, 0.4617, 0.9086], ["Ca", 0.3346, 0.0969, 0.4608], ["Ca", 0.6421, 0.3933, 0.4594], ["O", 0.8283, 0.3816, 0.892], ["Ca", 0.8376, 0.191, 0.8785], ["O", 0.4989, 0.2688, 0.9604], ["Ca", 0.0392, 0.101, 0.8148], ["Ca", 0.1857, 0.7631, 0.4389], ["Ca", 0.893, 0.8051, 0.6218], ["Ca", 0.5166, 0.9687, 0.9644], ["Ca", 0.9011, 0.8623, 0.541], ["O", 0.737, 0.4383, 0.9593], ["Ca", 0.7121, 0.6245, 0.5823], ["O", 0.5818, 0.038, 0.3716], ["O", 0.4202, 0.1493, 0.4148], ["Ca", 0.2623, 0.5669, 0.3797], ["Ca", 0.6998, 0.9529, 0.9047], ["O", 0.0782, 0.4166, 0.6225], ["O", 0.8307, 0.2361, 0.5898], ["O", 0.6664, 0.4328, 0.6031], ["O", 0.5263, 0.5061, 0.4881], ["O", 0.964, 0.5582, 0.8185], ["Ca", 0.5923, 0.2266, 0.3961], ["O", 0.2402, 0.7822, 0.6181], ["Ca", 0.4432, 0.9221, 0.6217], ["O", 0.6057, 0.7471, 0.5167], ["O", 0.773, 0.5613, 0.4452], ["O", 0.9022, 0.3838, 0.3525], ["Ca", 0.4764, 0.5968, 0.5331], ["O", 0.498, 0.5377, 0.9112], ["Ca", 0.7747, 0.0154, 0.3703], ["Ca", 0.4803, 0.1601, 0.9064], ["O", 0.3704, 0.4091, 0.3554], ["O", 0.9949, 0.819, 0.9585], ["Ca", 0.5985, 0.8706, 0.5568], ["O", 0.7635, 0.8255, 0.582], ["Ca", 0.0299, 0.7064, 0.7091], ["Ca", 0.0832, 0.6576, 0.9259], ["O", 0.5809, 0.7933, 0.4283], ["O", 0.6784, 0.7521, 0.9077], ["Ca", 0.574, 0.0017, 0.43], ["O", 0.3956, 0.9347, 0.5696], ["O", 0.2115, 0.7535, 0.3728], ["Ca", 0.3938, 0.3099, 0.5143], ["Ca", 0.1094, 0.3746, 0.4757], ["Ca", 0.3136, 0.9495, 0.5223], ["O", 0.1266, 0.1273, 0.982], ["O", 0.315, 0.2671, 0.9075], ["Ca", 0.2948, 0.2428, 0.9603], ["O", 0.0558, 0.5466, 0.3725], ["O", 0.6709, 0.1545, 0.9042], ["O", 0.1509, 0.6041, 0.5645], ["Ca", 0.1309, 0.2294, 0.8941], ["Ca", 0.3622, 0.3331, 0.413], ["O", 0.3103, 0.4477, 0.9636], ["O", 0.6666, 0.195, 0.4527], ["Ca", 0.1077, 0.8893, 0.7678], ["O", 0.0702, 0.3556, 0.5282], ["O", 0.1369, 0.8904, 0.7132], ["Ca", 0.9576, 0.6182, 0.4646], ["O", 0.105, 0.4432, 0.904], ["Ca", 0.012, 0.5322, 0.7682], ["Ca", 0.1181, 0.0873, 0.715], ["Ca", 0.6353, 0.0962, 0.5023], ["O", 0.0203, 0.7428, 0.6575], ["Ca", 0.3179, 0.7271, 0.575], ["Ca", 0.7831, 0.0432, 0.5856], ["Ca", 0.0949, 0.6211, 0.6185], ["Ca", 0.8834, 0.4846, 0.4018], ["O", 0.1109, 0.1988, 0.6717], ["O", 0.7753, 0.9845, 0.4209], ["Ca", 0.9738, 0.0168, 0.9421], ["O", 0.7648, 0.5019, 0.5393], ["O", 0.4804, 0.6294, 0.3676], ["Ca", 0.488, 0.7945, 0.4771], ["Ca", 0.6003, 0.5985, 0.4086], ["Ca", 0.3369, 0.5443, 0.4704], ["Ca", 0.8001, 0.7478, 0.95], ["Ca", 0.4528, 0.1499, 0.5797], ["Ca", 0.8687, 0.4219, 0.6153], ["O", 0.5538, 0.2224, 0.5356], ["Ca", 0.1655, 0.8797, 0.6599], ["O", 0.9738, 0.9843, 0.608], ["O", 0.5562, 0.4059, 0.4127], ["O", 0.7631, 0.9508, 0.9596], ["Ca", 0.4745, 0.4622, 0.6025], ["O", 0.3766, 0.4367, 0.5552], ["O", 0.9052, 0.6143, 0.5977], ["Ca", 0.2802, 0.9257, 0.9236], ["O", 0.5073, 0.6675, 0.5832], ["O", 0.1253, 0.6203, 0.9789], ["Ca", 0.5132, 0.4734, 0.9596], ["O", 0.4825, 0.96, 0.9116], ["O", 0.2989, 0.346, 0.4631], ["O", 0.8875, 0.9981, 0.8922], ["O", 0.9284, 0.2309, 0.9561], ["O", 0.6347, 0.1172, 0.9896], ["Ca", 0.4891, 0.7399, 0.9127], ["Ca", 0.0185, 0.3743, 0.6779], ["O", 0.9888, 0.7483, 0.427], ["O", 0.1961, 0.7747, 0.898], ["O", 0.334, 0.6385, 0.4252], ["Ca", 0.1724, 0.9713, 0.5923], ["O", 0.6296, 0.6315, 0.9825], ["Ca", 0.4127, 0.7929, 0.3973], ["Ca", 0.9598, 0.5346, 0.548], ["O", 0.786, 0.2113, 0.3799], ["Ca", 0.1859, 0.3991, 0.5728], ["Ca", 0.2637, 0.0446, 0.387], ["O", 0.0371, 0.5097, 0.7168], ["Ca", 0.7249, 0.6162, 0.4998], ["O", 0.3341, 0.7316, 0.5089], ["O", 0.4842, 0.9893, 0.4818], ["Ca", 0.6633, 0.2517, 0.6317], ["O", 0.1333, 0.0406, 0.9074], ["Ca", 0.0255, 0.2483, 0.3818], ["Ca", 0.1049, 0.1605, 0.5386], ["O", 0.7792, 0.6767, 0.3782], ["Ca", 0.7197, 0.2392, 0.9498], ["O", 0.2925, 0.9256, 0.4297], ["O", 0.0107, 0.2418, 0.8505], ["O", 0.1206, 0.9102, 0.5388], ["O", 0.8938, 0.6123, 0.9212], ["Ca", 0.8416, 0.162, 0.435], ["Ca", 0.9328, 0.4277, 0.9358], ["Ca", 0.7874, 0.7916, 0.4252], ["O", 0.3349, 0.0369, 0.9662], ["O", 0.3705, 0.9097, 0.3521], ["O", 0.2921, 0.0185, 0.6373], ["O", 0.2196, 0.2461, 0.3777], ["Ca", 0.2671, 0.2105, 0.6375], ["O", 0.0857, 0.0852, 0.7655], ["O", 0.8495, 0.3005, 0.6553], ["Ca", 0.1391, 0.7083, 0.5199], ["Ca", 0.0566, 0.9015, 0.8766], ["Ca", 0.9788, 0.4412, 0.8609], ["O", 0.051, 0.0521, 0.3718], ["O", 0.89, 0.8714, 0.3482], ["O", 0.2719, 0.1407, 0.511]]}, "structure_after_r2scan": {"lattice_angstrom": [[11.336, 0.0, 0.0], [0.0, 11.336, 0.0], [0.0, 0.0, 42.015]], "sites_fractional": [["Ga", 0.9906, 0.99, 0.3369], ["Ga", 0.2736, 0.2822, 0.34], ["Ga", 0.9963, 0.4826, 0.334], ["Ga", 0.26, 0.7873, 0.3355], ["Ga", 0.4908, 0.981, 0.3375], ["Ga", 0.7764, 0.2725, 0.3381], ["Ga", 0.4785, 0.511, 0.3405], ["Ga", 0.7731, 0.7492, 0.3379], ["As", 0.1328, 0.3702, 0.3023], ["As", 0.3806, 0.132, 0.3066], ["As", 0.1229, 0.8859, 0.3014], ["As", 0.3644, 0.632, 0.3032], ["As", 0.6238, 0.3866, 0.3085], ["As", 0.8705, 0.1249, 0.3034], ["As", 0.6264, 0.8627, 0.3053], ["As", 0.8841, 0.6238, 0.3018], ["Ga", 1.0, 0.2474, 0.2696], ["Ga", 0.256, 0.0094, 0.2701], ["Ga", 0.0032, 0.7522, 0.2687], ["Ga", 0.2497, 0.5025, 0.2689], ["Ga", 0.5042, 0.2555, 0.2716], ["Ga", 0.7455, 0.9961, 0.2703], ["Ga", 0.4986, 0.7471, 0.2697], ["Ga", 0.7497, 0.5004, 0.2704], ["As", 0.125, 0.125, 0.2361], ["As", 0.375, 0.375, 0.2361], ["As", 0.125, 0.625, 0.2361], ["As", 0.375, 0.875, 0.2361], ["As", 0.625, 0.125, 0.2361], ["As", 0.875, 0.375, 0.2361], ["As", 0.625, 0.625, 0.2361], ["As", 0.875, 0.875, 0.2361], ["Ga", 0.0, 0.0, 0.2024], ["Ga", 0.25, 0.25, 0.2024], ["Ga", 0.0, 0.5, 0.2024], ["Ga", 0.25, 0.75, 0.2024], ["Ga", 0.5, 0.0, 0.2024], ["Ga", 0.75, 0.25, 0.2024], ["Ga", 0.5, 0.5, 0.2024], ["Ga", 0.75, 0.75, 0.2024], ["As", 0.125, 0.375, 0.1686], ["As", 0.375, 0.125, 0.1686], ["As", 0.125, 0.875, 0.1686], ["As", 0.375, 0.625, 0.1686], ["As", 0.625, 0.375, 0.1686], ["As", 0.875, 0.125, 0.1686], ["As", 0.625, 0.875, 0.1686], ["As", 0.875, 0.625, 0.1686], ["Ga", 0.0, 0.25, 0.1349], ["Ga", 0.25, 0.0, 0.1349], ["Ga", 0.0, 0.75, 0.1349], ["Ga", 0.25, 0.5, 0.1349], ["Ga", 0.5, 0.25, 0.1349], ["Ga", 0.75, 0.0, 0.1349], ["Ga", 0.5, 0.75, 0.1349], ["Ga", 0.75, 0.5, 0.1349], ["As", 0.125, 0.125, 0.1012], ["As", 0.375, 0.375, 0.1012], ["As", 0.125, 0.625, 0.1012], ["As", 0.375, 0.875, 0.1012], ["As", 0.625, 0.125, 0.1012], ["As", 0.875, 0.375, 0.1012], ["As", 0.625, 0.625, 0.1012], ["As", 0.875, 0.875, 0.1012], ["Ga", 0.005, 0.994, 0.0677], ["Ga", 0.2435, 0.258, 0.0672], ["Ga", 0.9979, 0.5002, 0.0654], ["Ga", 0.2554, 0.7471, 0.0673], ["Ga", 0.5006, 0.9983, 0.0679], ["Ga", 0.7525, 0.2477, 0.0675], ["Ga", 0.4988, 0.4982, 0.0677], ["Ga", 0.7541, 0.7454, 0.0663], ["As", 0.1146, 0.3718, 0.0302], ["As", 0.374, 0.1313, 0.0369], ["As", 0.1353, 0.8742, 0.0335], ["As", 0.371, 0.6149, 0.0332], ["As", 0.6273, 0.376, 0.0347], ["As", 0.8763, 0.115, 0.0351], ["As", 0.6205, 0.8668, 0.0344], ["As", 0.8807, 0.6281, 0.0293], ["Ga", 0.0015, 0.2196, 0.9977], ["Ga", 0.2361, 0.0259, 0.0023], ["Ga", 0.0364, 0.7413, 0.9968], ["Ga", 0.2292, 0.5131, 0.9969], ["Ga", 0.5222, 0.2259, 0.0033], ["Ga", 0.7419, 0.001, 0.0022], ["Ga", 0.5113, 0.7232, 0.0004], ["Ga", 0.7334, 0.5105, 0.9982], ["O", 0.9688, 0.7146, 0.7634], ["Ca", 0.9432, 0.1616, 0.6266], ["O", 0.1042, 0.5387, 0.4778], ["Ca", 0.9233, 0.7384, 0.8135], ["Ca", 0.6748, 0.2996, 0.5555], ["O", 0.5521, 0.9869, 0.604], ["O", 0.4057, 0.2552, 0.6192], ["Ca", 0.7149, 0.5405, 0.9083], ["Ca", 0.9919, 0.7163, 0.3753], ["O", 0.8886, 0.6662, 0.5067], ["O", 0.0209, 0.911, 0.8183], ["O", 0.7988, 0.0308, 0.5327], ["O", 0.1062, 0.1589, 0.5856], ["O", 0.9416, 0.324, 0.4331], ["O", 0.4484, 0.7846, 0.9648], ["Ca", 0.3032, 0.4605, 0.9096], ["Ca", 0.3048, 0.0777, 0.4602], ["Ca", 0.6144, 0.372, 0.4639], ["O", 0.8307, 0.3782, 0.893], ["Ca", 0.8363, 0.1881, 0.8784], ["O", 0.493, 0.2604, 0.9608], ["Ca", 0.0265, 0.1035, 0.8076], ["Ca", 0.1618, 0.7544, 0.4342], ["Ca", 0.8403, 0.7727, 0.6191], ["Ca", 0.5122, 0.969, 0.9649], ["Ca", 0.8646, 0.843, 0.5354], ["O", 0.7298, 0.4293, 0.9603], ["Ca", 0.6711, 0.5992, 0.5758], ["O", 0.5709, 0.0292, 0.3723], ["O", 0.403, 0.1366, 0.4148], ["Ca", 0.2559, 0.5537, 0.3793], ["Ca", 0.7024, 0.9503, 0.9064], ["O", 0.0368, 0.3958, 0.6213], ["O", 0.776, 0.207, 0.5951], ["O", 0.6271, 0.4139, 0.5995], ["O", 0.5009, 0.5329, 0.4788], ["O", 0.9499, 0.5531, 0.8196], ["Ca", 0.5467, 0.2302, 0.3817], ["O", 0.193, 0.7615, 0.6175], ["Ca", 0.3605, 0.8815, 0.6244], ["O", 0.5737, 0.7376, 0.5204], ["O", 0.7376, 0.5541, 0.443], ["O", 0.8881, 0.3783, 0.3516], ["Ca", 0.4466, 0.5762, 0.5299], ["O", 0.4942, 0.5375, 0.9133], ["Ca", 0.7662, 0.0181, 0.3722], ["Ca", 0.4814, 0.1584, 0.906], ["O", 0.3824, 0.3886, 0.3571], ["O", 0.9919, 0.8205, 0.9612], ["Ca", 0.5351, 0.8316, 0.5662], ["O", 0.7308, 0.8076, 0.5763], ["Ca", 0.9823, 0.6877, 0.7077], ["Ca", 0.0726, 0.6664, 0.9271], ["O", 0.5573, 0.7909, 0.4323], ["O", 0.6822, 0.7496, 0.9101], ["Ca", 0.5599, 0.0082, 0.4324], ["O", 0.3315, 0.9134, 0.571], ["O", 0.1963, 0.7417, 0.374], ["Ca", 0.3448, 0.2598, 0.5173], ["Ca", 0.0807, 0.3392, 0.4782], ["Ca", 0.2565, 0.9301, 0.5222], ["O", 0.1238, 0.1253, 0.9844], ["O", 0.3188, 0.2674, 0.9059], ["Ca", 0.2877, 0.2337, 0.9585], ["O", 0.0549, 0.5236, 0.373], ["O", 0.6708, 0.1511, 0.9048], ["O", 0.1026, 0.5764, 0.5625], ["Ca", 0.1381, 0.2302, 0.8893], ["Ca", 0.3491, 0.3197, 0.4177], ["O", 0.3051, 0.4388, 0.9645], ["O", 0.6524, 0.1782, 0.4634], ["Ca", 0.0779, 0.8798, 0.7624], ["O", 0.0052, 0.3307, 0.5287], ["O", 0.0839, 0.8732, 0.7086], ["Ca", 0.9318, 0.5779, 0.4585], ["O", 0.1036, 0.4361, 0.9032], ["Ca", 0.9871, 0.5212, 0.7687], ["Ca", 0.1131, 0.0701, 0.7086], ["Ca", 0.6186, 0.0694, 0.5069], ["O", 0.9622, 0.7054, 0.6556], ["Ca", 0.2642, 0.7016, 0.5719], ["Ca", 0.7474, 0.0123, 0.586], ["Ca", 0.0491, 0.5968, 0.6157], ["Ca", 0.8047, 0.47, 0.3973], ["O", 0.0665, 0.1917, 0.6707], ["O", 0.7586, 0.9793, 0.4222], ["Ca", 0.9764, 0.0186, 0.9435], ["O", 0.7096, 0.4771, 0.5326], ["O", 0.467, 0.615, 0.373], ["Ca", 0.457, 0.787, 0.48], ["Ca", 0.5352, 0.5803, 0.4241], ["Ca", 0.2975, 0.528, 0.4733], ["Ca", 0.7963, 0.7487, 0.9539], ["Ca", 0.4249, 0.107, 0.583], ["Ca", 0.8314, 0.4044, 0.6142], ["O", 0.5179, 0.1892, 0.5399], ["Ca", 0.0829, 0.8648, 0.6547], ["O", 0.9337, 0.954, 0.616], ["O", 0.5451, 0.3818, 0.4152], ["O", 0.7602, 0.9527, 0.9608], ["Ca", 0.4323, 0.4318, 0.5969], ["O", 0.3318, 0.4149, 0.55], ["O", 0.858, 0.587, 0.5935], ["Ca", 0.2752, 0.9264, 0.9225], ["O", 0.4598, 0.6444, 0.5815], ["O", 0.1265, 0.6202, 0.9796], ["Ca", 0.509, 0.4661, 0.9612], ["O", 0.4799, 0.9576, 0.9119], ["O", 0.2825, 0.323, 0.4672], ["O", 0.8867, 0.0001, 0.894], ["O", 0.9245, 0.2283, 0.9591], ["O", 0.6311, 0.1145, 0.9916], ["Ca", 0.4943, 0.7376, 0.9145], ["Ca", 0.9758, 0.3646, 0.6784], ["O", 0.9676, 0.7273, 0.4265], ["O", 0.1737, 0.7875, 0.8972], ["O", 0.3147, 0.6224, 0.4271], ["Ca", 0.121, 0.9539, 0.59], ["O", 0.6294, 0.6268, 0.9838], ["Ca", 0.4, 0.7888, 0.3987], ["Ca", 0.9124, 0.5111, 0.5423], ["O", 0.7502, 0.2192, 0.3796], ["Ca", 0.1331, 0.3726, 0.5698], ["Ca", 0.244, 0.0407, 0.3862], ["O", 0.9955, 0.4964, 0.7178], ["Ca", 0.6912, 0.6158, 0.4954], ["O", 0.2962, 0.7128, 0.5104], ["O", 0.4514, 0.9833, 0.4846], ["Ca", 0.6322, 0.2484, 0.6324], ["O", 0.134, 0.0511, 0.9085], ["Ca", 0.0174, 0.2683, 0.3848], ["Ca", 0.0162, 0.1321, 0.5369], ["O", 0.778, 0.667, 0.3755], ["Ca", 0.719, 0.2315, 0.9513], ["O", 0.2655, 0.9167, 0.4289], ["O", 0.0064, 0.2332, 0.8478], ["O", 0.0729, 0.8741, 0.5398], ["O", 0.8887, 0.6045, 0.9289], ["Ca", 0.8142, 0.1612, 0.4371], ["Ca", 0.9371, 0.4186, 0.9367], ["Ca", 0.7627, 0.778, 0.4227], ["O", 0.3275, 0.0293, 0.9667], ["O", 0.3592, 0.9021, 0.3535], ["O", 0.2283, 0.0034, 0.6389], ["O", 0.2117, 0.2487, 0.3794], ["Ca", 0.2133, 0.1972, 0.6336], ["O", 0.0849, 0.0751, 0.7598], ["O", 0.8033, 0.3, 0.6572], ["Ca", 0.0955, 0.6804, 0.517], ["Ca", 0.0527, 0.9209, 0.8739], ["Ca", 0.9755, 0.4341, 0.86], ["O", 0.0339, 0.066, 0.3729], ["O", 0.8826, 0.8702, 0.3506], ["O", 0.1981, 0.116, 0.5077]]}, "definitions": "The barrier for holes is the channel's valence edge less the insulator's, and that for electrons is the insulator's conduction edge less the channel's. By our own rule, the glass's valence edge passes over one filled level for every 20 anions, which in oxides usually puts it 0.2 to 0.7 eV under the highest, and with nitrogen can put it further. Its conduction edge passes over up to as many empty levels that are spread over fewer than ten atoms.", "run_times": ["r²SCAN and HSE06 on the channel's crystal in our DFT code (8 atoms): 46 s on 16 vCPUs (Intel Xeon).", "melt, quench and vibrations of the glass with PET-MAD, 6 runs (112 atoms): 1,870 to 2,284 s each on 4 vCPUs (AMD EPYC).", "r²SCAN relaxation of the glass in our DFT code, 6 runs (112 atoms): 133 to 741 s each on 16 vCPUs (AMD EPYC).", "levels of the glass in our DFT code, once with HSE06 and twice with dielectric-dependent PBE0, 6 runs (112 atoms): 326 to 710 s each on 16 vCPUs (AMD EPYC, Intel Xeon).", "melt and quench of the insulator on the channel with PET-MAD, 10 runs (242 atoms): 567 to 1,224 s each on 16 vCPUs (AMD EPYC, Intel Xeon).", "r²SCAN relaxation of the stack in our DFT code, 10 runs (242 atoms): 323 to 1,012 s each on 16 vCPUs (AMD EPYC, Intel Xeon)."]}